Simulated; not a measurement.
{"formula": "NbPd12Ga3", "space_group": "P4/mmm", "property": "relaxed structure and formation energy", "method": {"name": "r²SCAN", "program": "dft", "known_error": "On alloys and other crystals with few anions or none in our tests, it missed measured formation enthalpies by 0.05 eV per atom and volumes by 1.5% on average. Its competing phases and elements may have used any of our builds. Put on one zero, their energies agreed within 0.13 meV per atom in nine of ten, but about one magnetic run in fifty ended in another state."}, "notes": ["A learned potential took the relaxation's first steps, and DFT finished it. No distortion of lower symmetry was looked for, except any that an order of spins or orbitals brings, so the crystal may be unstable against one.", "The hull is built from a list of measured and predicted phases of these elements, in the same method. Most of those were relaxed by a learned potential and then loosely by DFT, which in a few left the potential's cell as it was.", "In our tests the cohesive energies of 22 transition metals missed by 0.4 eV per atom on average, and a compound carries its elements' errors in proportion.", "The states at the Fermi level are averaged over about 0.1 eV.", "A label such as Pd1 counts that element's sites, in the structure's order.", "The formation energy is relative to bcc Nb, fcc Pd (ferromagnetic in r²SCAN, unlike the real metal; the moments lower that metal by about 10 meV per Pd atom) and α-Ga.", "Our list of phases has no other structure of this formula, so none was compared."], "structure": {"cell": {"a": 3.909, "c": 15.53}, "sites": [["Nb", "1a", 0, 0, 0], ["Pd", "1c", 0.5, 0.5, 0], ["Pd", "1d", 0.5, 0.5, 0.5], ["Pd", "2h", 0.5, 0.5, 0.2496], ["Pd", "4i", 0, 0.5, 0.1242], ["Pd", "4i", 0, 0.5, 0.3756], ["Ga", "1b", 0, 0, 0.5], ["Ga", "2g", 0, 0, 0.2585]], "relaxed_in": "r²SCAN", "before_relaxation": {"source": "a calculated one from the Alexandria database", "space_group": "P4/mmm", "cell": {"a": 3.94, "c": 15.719}, "sites": [["Nb", "1a", 0, 0, 0], ["Pd", "1c", 0.5, 0.5, 0], ["Pd", "1d", 0.5, 0.5, 0.5], ["Pd", "2h", 0.5, 0.5, 0.2497], ["Pd", "4i", 0, 0.5, 0.1242], ["Pd", "4i", 0, 0.5, 0.3755], ["Ga", "1b", 0, 0, 0.5], ["Ga", "2g", 0, 0, 0.2571]]}}, "values": {"formation_energy_eV_per_atom": -0.481, "energy_above_hull_meV_per_atom": 28, "cohesive_energy_eV_per_atom": 4.49, "band_gap_eV": 0.0, "states_at_fermi_level_per_eV_per_atom": 0.54, "unenhanced_sommerfeld_coefficient_mJ_per_K2_per_mol_of_atoms": 1.28, "density_g_per_cm3": 11.05, "volume_Å3_per_atom": 14.83, "magnetic_order": "none", "dimensions_of_bonding": 3, "is_polar": false, "nearest_neighbours_Å": {"Pd–Ga": 2.67, "Nb–Pd": 2.75, "Pd–Pd": 2.75}, "neighbours": {"Nb": "12 Pd (8 at 2.75 and 4 at 2.76 Å) [cuboctahedron]", "Pd1": "8 Pd at 2.75 Å and 4 Nb at 2.76 Å [cuboctahedron]", "Pd2 and Pd3": "8 Pd at 2.75 to 2.77 Å and 4 Ga at 2.76 to 2.77 Å [cuboctahedron]", "Pd4": "2 Nb at 2.75 Å, 8 Pd (2 at 2.75 and 6 at 2.76 Å) and 2 Ga at 2.86 Å [cuboctahedron]", "Pd5": "4 Ga (2 at 2.67 and 2 at 2.75 Å) and 8 Pd (2 at 2.75, 4 at 2.76 and 2 at 2.77 Å) [cuboctahedron]", "Ga1 and Ga2": "12 Pd at 2.67 to 2.86 Å [cuboctahedron]"}, "shortest_distances_of_other_pairs_Å": {"Ga–Ga": 3.75, "Nb–Nb": 3.91}, "lowest_mixture_of_other_formulas": [{"formula": "Pd2Ga", "space_group": "Pnma", "share_of_atoms": 0.562, "formation_energy_eV_per_atom": -0.645, "structure_is_from": "the Materials Project"}, {"formula": "NbPd5", "space_group": "Cmmm", "share_of_atoms": 0.25, "formation_energy_eV_per_atom": -0.357, "structure_is_from": "Alexandria"}, {"formula": "NbPd8", "space_group": "I4/mmm", "share_of_atoms": 0.188, "formation_energy_eV_per_atom": -0.299, "structure_is_from": "OQMD"}], "energy_above_that_mixture_meV_per_atom": 28}, "notes_on_the_results": {"notes": ["No lower state came from starting with parallel spins."]}, "run_times": {"relaxation_and_ground_state": ["The learned potential PET-MAD, first guess at the structure, which DFT may not use (16 atoms): 10 s on 4 vCPUs (Intel Xeon).", "r²SCAN single point, 2 runs (16 atoms): 13 s (243 k-points, light settings) and 15 s (32 k-points, spin-polarised) on 4 vCPUs (Intel Xeon).", "r²SCAN single point, 3 runs (16 atoms): from 13 s (243 k-points, spin-polarised, light settings) to 34 s (864 k-points) on 16 vCPUs (Intel Xeon), summing to 60 s.", "r²SCAN relaxation (16 atoms, 196 k-points, 6 steps): 13 s on 16 vCPUs (AMD EPYC).", "r²SCAN single point with band energies (16 atoms, 196 k-points, bands at 111 k-points): 11 s on 16 vCPUs (AMD EPYC).", "Together these used 25 vCPU-minutes."]}}